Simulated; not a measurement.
{"formula": "Sc5Mg2Co2Pd", "space_group": "P4/mbm", "property": "magnetic ground state among collinear orders", "method": {"name": "r²SCAN", "program": "dft", "known_error": "On metals of V to Ni other than oxides and halides in our tests, it told rightly whether a magnet has a net moment or is an antiferromagnet in 82 of 96, made strong magnets' net moments 14% too large on average, and gave moments to 13 of 22 that have no magnetic order. Its competing phases and elements may have used any of our builds. Put on one zero, their energies agreed within 0.13 meV per atom in nine of ten, but about one magnetic run in fifty ended in another state."}, "notes": ["The moments are spins alone, and a site's is that within a sphere whose radius is about 0.4 of its atom's shortest bond.", "A label such as Sc1 counts that element's sites, in the structure's order.", "r²SCAN puts the magnetic metals Cr, Fe and Co too low in energy beside many of their compounds, so one that has been made can seem unstable, most of all where that element is among its competing phases.", "Plain r²SCAN's moments in the antiferromagnetic metals that we tested were about right where the measured ones are large, but 1 to 2 μB too high where those are about 2 μB or less. Plain r²SCAN also gives moments, small or large, to many metals that have no magnetic order."], "caution": "Some of these results are doubtful; see the notes after them.", "structure": {"cell": {"a": 10.954, "c": 3.256}, "sites": [["Sc", "2c", 0, 0.5, 0.5], ["Sc", "8j", 0.0698, 0.2034, 0.5], ["Mg", "4g", 0.1761, 0.6761, 0], ["Co", "4g", 0.3682, 0.8682, 0], ["Pd", "2a", 0, 0, 0]], "relaxed_in": "r²SCAN", "starting_structure": "a calculated one from the Alexandria database"}, "values": {"magnetic_order": "antiferromagnetic", "kind_of_order_is_decided_in_this_method": true, "net_moment_μB_per_formula_unit": 0.0, "site_moments_μB": {"Sc1": [0.11, -0.11], "Sc2": [0.11, -0.11], "Co": [0.78, -0.78]}, "list_of_orders": [{"order": "the ground state's order (spins opposed in none of the Co–Co pairs at 4.08 Å and all at 6.06 Å)", "energy_meV_per_magnetic_atom": -4.9}, {"order": "spins opposed in none of the Co–Co pairs at 4.08 Å and half at 6.06 Å", "energy_meV_per_magnetic_atom": -2.5}, {"order": "spins opposed in half of the Co–Co pairs at 4.08 Å and half at 6.06 Å", "energy_meV_per_magnetic_atom": -1.2}, {"order": "parallel spins", "energy_meV_per_magnetic_atom": 0}]}, "ground_state": {"method": "r²SCAN", "program": "dft", "energy_above_hull_meV_per_atom": 92}, "notes_on_the_results": {"notes": ["By their coarse meshes of k-points, the list's energies can be several meV off.", "Spins are parallel out to 5.22 Å, and opposed in all of the Co–Co pairs at 6.06 Å and in none at 6.51 Å. The spins form (100) layers 2.6 to 2.9 Å apart, two up and two down.", "This is the lowest state found from ten collinear starts. The list's distances and energies, per Co, are from rougher runs with fewer k-points, on the structure relaxed from parallel spins. With the full k-points, and relaxed only where that promised a gain, this state lies 5.9 meV per Co below parallel spins. Relaxing this order promised next to no gain, so its structure is the one to which the parallel start relaxed. The list leaves out further states, from +0.5 up."]}}